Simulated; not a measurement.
{"formula": "Ti6C3O2", "space_group": "C2/m", "property": "optical response and colour of a metal", "method": {"name": "r²SCAN", "program": "dft", "known_error": "In our tests on 21 metals, its reflectance near 633 nm missed the measured one by 4 percentage points in the median, but by 19 to 28 in copper, TiN and AuAl₂, and in an earlier test by 38 in VN."}, "notes": ["The spectrum is that of independent particles, without local fields or spin–orbit coupling. The free electrons' damping isn't calculated, but taken as 0.1 eV. The transitions between bands are smeared by 0.1 eV, and their lifetimes, which would smooth peaks and dips, are left out.", "A reflectance is a flat surface's at normal incidence, and the colour is that of its mirror reflection in daylight. They and ε are means over polarisations. The film is free-standing and has that mean ε, and the sunlight is AM1.5G. The sphere is far smaller than the wavelength, and a value for a range is a mean over photon energy.", "The lowest plasmon is taken as the first energy at which ε₁ rises through zero with an ε₂ under 2, or under 5 if that zero is sharp. The strongest peak of energy loss can lie far higher. Over 8 eV ε₁ often grazes zero, so the plasmon can be many eV wide, and another zero could have counted. Its energy hasn't been tested against measurement."], "structure": {"cell": {"a": 5.267, "b": 9.107, "c": 5.247, "beta": 109.56}, "sites": [["Ti", "4i", 0.2456, 0, 0.7706], ["Ti", "8j", 0.2406, 0.1725, 0.238], ["C", "2a", 0, 0, 0], ["C", "4g", 0, 0.334, 0], ["O", "4h", 0, 0.1661, 0.5]], "relaxed_in": "r²SCAN", "starting_structure": "a calculated one from the Alexandria database"}, "values": {"unscreened_plasma_energy_of_free_electrons_eV": 2.94, "least_unscreened_plasma_energy_over_polarisations_eV": 2.63, "polarisation_of_plasmon_and_onset": "in the direction in which the crystal conducts best", "lowest_plasmon_eV": 11.61, "interband_onset_eV": null, "reflectance_percent": {"450 nm": 42, "550 nm": 52, "633 nm": 56, "650 nm": 57}, "permittivity_at_633_nm": {"ε1": -3.4, "ε2": 15}, "interband_ε2": {"0.5 eV": 80, "0.75 eV": 62, "1 eV": 46, "1.25 eV": 31, "1.5 eV": 20, "2 eV": 15, "3 eV": 8.3, "5 eV": 8.3}, "plasmonic_quality_−ε1/ε2_at_633_nm": 0.22, "colour_CIELAB": {"L*": 77, "a*": 0, "b*": 11, "C*": 11}, "sunlight_absorbed_by_an_opaque_piece_percent": 42, "daylight_through_a_10_nm_film_percent": 33, "width_of_hyperbolic_range_eV": 0.0, "absorption_of_a_small_sphere_in_water_um2_per_um3": {"400 to 700 nm": 23, "700 to 1350 nm": 5.4}, "mean_interband_ε2_from_800_to_2500_nm": 45}, "ground_state": {"method": "r²SCAN", "program": "dft", "energy_above_hull_meV_per_atom": 0, "magnetic_order": "none"}, "notes_on_the_results": {"notes": ["The free electrons' plasma energy is 2.94 eV (3.2 at 3° from a, 3.0 along b and 2.6 nearly perpendicular to the ab plane). The plasmon is given for light polarised in the direction in which the crystal conducts best. That polarisation's ε₁ first rises through zero at 2.68 eV, but with an ε₂ of 8.4 that is too damped to count as a plasmon. The lowest zero that is sharp, or has little loss, is the plasmon at 11.61 eV.", "Up to 8 eV, the mean ε₂ of the transitions between bands has a local peak of 10 at 5.7 eV. For light polarised in the direction in which the crystal conducts best, the ε₂ of the transitions between bands is already over 1 at 0.3 eV, the lowest energy that is looked at, so no onset is given. A clear window, in which it stays under 1 just above the plasmon, is looked for only where the plasmon lies under 5 eV.", "At 633 nm, by axis, ε is −6.8 + 13i along b, −5.9 + 14i along a and 2.5 + 19i perpendicular to the ab plane. Depending on the polarisation, the reflectance runs from 51 to 60%, a contrast of 9 points.", "The absorption of a small sphere of it in water has no strong, clear peak between 0.5 and 5 eV. The sphere's plasmon needs ε₁ near −3.5 and a small ε₂.", "From 1.49 eV to 2.20 eV, ε₁ is negative for one polarisation and positive for another, and that is the widest of several such stretches. But to count as hyperbolic it has to be larger in size than ε₂ in both, and no such range is 0.05 eV wide. Within that stretch it comes nearest at 1.76 eV, where ε is −8.6 + 16i along b and 3.1 + 19i nearly perpendicular to the ab plane."]}, "run_times": {"this_property": ["r²SCAN single point with independent-particle optics (11 atoms, 576 k-points, 70 empty bands): 14 min on 16 vCPUs (AMD EPYC)."]}}